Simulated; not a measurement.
{"formula": "Er3CoSi3", "space_group": "C2/m", "property": "plasma frequency and Fermi velocity", "method": {"name": "r²SCAN", "program": "Our DFT code and BoltzTraP2 26.3.1", "known_error": "In our tests on 28 metals, its plasma frequencies missed the measured ones by 13% in the median and were mostly too high, most of all in the magnets Fe and FeSn, at 1.7 and 2.6 times the measured."}, "notes": ["BoltzTraP2 interpolated the bands from 2202 irreducible k-points. The sums over the Fermi surface are at 300 K, without spin–orbit coupling. The plasma frequency is Drude's, unscreened. All electrons are taken to have one mean free path λ, which isn't calculated. Correlations that make electrons heavier are left out.", "These are the figures of the magnetic order that is given, and can change much with that order.", "The remaining notes are on the crystal's structure and ground state.", "Er is calculated as trivalent, with its 4f electrons held in the core, so their moment and levels are left out. Its PAW file is pslibrary's, regenerated with an added f projector that was set by agreement with VASP.", "r²SCAN puts the magnetic metals Cr, Fe and Co too low in energy beside many of their compounds, so one that has been made can seem unstable, most of all where that element is among its competing phases.", "r²SCAN can give a metal moments that are too large, or that the real one lacks, and can choose the wrong order."], "values": {"plasma_frequency_eV": 1.45, "rms_fermi_velocity_1e5_m_per_s": 1.56, "resistivity_times_mean_free_path_1e-16_ohm_m2": 44.1, "lowest_plasma_frequency_eV": 1.29, "highest_plasma_frequency_eV": 1.58, "resistivity_times_mean_free_path_along_best_axis_1e-16_ohm_m2": 38.6, "resistivity_times_mean_free_path_along_worst_axis_1e-16_ohm_m2": 49.7}, "structure": {"cell": {"a": 10.292, "b": 4.143, "c": 13.332, "beta": 110.88}, "sites": [["Er", "4i", 0.0277, 0, 0.3809], ["Er", "4i", 0.1008, 0, 0.9201], ["Er", "4i", 0.2481, 0, 0.2274], ["Co", "4i", 0.2519, 0, 0.5867], ["Si", "4i", 0.3591, 0, 0.4557], ["Si", "4i", 0.3858, 0, 0.9236], ["Si", "4i", 0.4463, 0, 0.759]], "relaxed_in": "r²SCAN", "starting_structure": "a calculated one from the Materials Project"}, "ground_state": {"method": "r²SCAN", "program": "our DFT code", "energy_above_hull_meV_per_atom": 2, "magnetic_order_without_4f_moments": "antiferromagnetic"}, "notes_on_the_results": {"notes": ["The plasma frequency is 1.58 eV at 19° from the normal to the bc plane, 1.47 along b and 1.29 at 19° from c, with a root mean square of 1.45. On their own k-mesh, these sums have 0.63 states per eV and atom at the Fermi level.", "The resistivity times λ is 38.6 × 10⁻¹⁶ Ω m² normal to the bc plane, 45.4 along b and 49.7 along c, with a harmonic mean of 44.1."]}, "run_times": {"this_property": ["Our DFT code, r²SCAN single point with band energies, 15 runs (28 atoms, 200 k-points, spin-polarised): from 97 s (bands at 121 k-points) to 5.5 min (bands at 320 k-points) on 16 vCPUs (AMD EPYC), summing to 50 min.", "BoltzTraP2, band interpolation and Boltzmann transport, 5 runs (28 atoms): from 4 s (22 bands, 46 irreducible k-points) to 25 s (24 bands, 2,202 irreducible k-points) on 4 vCPUs (AMD EPYC), summing to 46 s.", "Together these used 13 vCPU-hours."]}}